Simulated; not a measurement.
{"formula": "InGa2AlS6", "space_group": "C2/c", "property": "relaxed structure and formation energy", "method": {"name": "r²SCAN", "program": "dft", "known_error": "On compounds other than oxides and halides in our tests, it missed measured formation enthalpies by 0.06 eV per atom and volumes by 1.6% on average. Its competing phases and elements may have used one too. Put on one zero, their energies agreed within 0.13 meV per atom in nine of ten, but about one magnetic run in fifty ended in another state."}, "notes": ["A learned potential took the relaxation's first steps, and DFT finished it. No distortion of lower symmetry was looked for, except any that an order of spins or orbitals brings, so the crystal may be unstable against one.", "The hull is built from a list of measured and predicted phases of these elements, in the same method. Most of those were relaxed by a learned potential and then loosely by DFT, which in a few left the potential's cell as it was.", "A label such as S1 counts that element's sites, in the structure's order.", "Our list of phases has no other structure of this formula, so none was compared.", "The gap in r²SCAN is typically 20 to 30% too narrow, by our tests."], "values": {"formation_energy_eV_per_atom": -0.873, "energy_above_hull_meV_per_atom": 43, "cohesive_energy_eV_per_atom": 3.81, "band_gap_eV": 1.75, "gap_is_direct": true, "least_direct_gap_eV": 1.75, "density_g_per_cm3": 3.86, "volume_Å3_per_atom": 20.39, "magnetic_order": "none", "dimensions_of_bonding": 3, "is_polar": false, "nearest_neighbours_Å": {"Ga–S": 2.25, "Al–S": 2.39, "In–S": 2.57}, "neighbours": {"In": "6 S (2 at 2.57, 2 at 2.59 and 2 at 2.68 Å) [InS₆ octahedron, angles 79 to 98°]", "Ga": "4 S (1 at 2.25, 2 at 2.26 and 1 at 2.34 Å) [GaS₄ tetrahedron, angles 105 to 113°]", "Al": "6 S (2 at 2.39, 2 at 2.42 and 2 at 2.58 Å) [AlS₆ octahedron, angles 80 to 103°]", "S1": "1 Ga at 2.34 Å, 2 Al at 2.42 and 2.58 Å and 1 In at 2.68 Å", "S2": "1 Ga at 2.26 Å, 1 Al at 2.39 Å and 1 In at 2.57 Å", "S3": "2 Ga at 2.25 and 2.26 Å (114° apart) and 1 In at 2.59 Å"}, "shortest_distances_of_other_pairs_Å": {"In–Al": 3.69, "Ga–Ga": 3.79, "Al–Al": 3.84}, "lowest_mixture_of_other_formulas": [{"formula": "GaAlS3", "space_group": "Pnma", "share_of_atoms": 0.5, "formation_energy_eV_per_atom": -1.036, "structure_is_by_analogy": true}, {"formula": "InGaS3", "space_group": "Cmc2_1", "share_of_atoms": 0.5, "formation_energy_eV_per_atom": -0.798, "structure_is_from": "the Materials Project"}], "energy_above_that_mixture_meV_per_atom": 43}, "structure": {"cell": {"a": 11.957, "b": 10.953, "c": 6.369, "beta": 102.04}, "sites": [["In", "4e", 0, 0.2326, 0.25], ["Ga", "8f", 0.192, 0.0935, 0.8027], ["Al", "4e", 0, 0.5976, 0.25], ["S", "8f", 0.1085, 0.4213, 0.1141], ["S", "8f", 0.1273, 0.2663, 0.6228], ["S", "8f", 0.1314, 0.0768, 0.1133]], "relaxed_in": "r²SCAN", "before_relaxation": {"source": "a calculated one from the Alexandria database", "space_group": "C2/c", "cell": {"a": 12.061, "b": 11.047, "c": 6.417, "beta": 102.27}, "sites": [["In", "4e", 0, 0.2332, 0.25], ["Ga", "8f", 0.192, 0.0936, 0.8023], ["Al", "4e", 0, 0.5982, 0.25], ["S", "8f", 0.1078, 0.4221, 0.1137], ["S", "8f", 0.1281, 0.2676, 0.6228], ["S", "8f", 0.1313, 0.0769, 0.1128]]}}, "notes_on_the_results": {"notes": ["Through its 6 S, In shares edges with 3 Al, and corners with 8 Ga. Through its 4 S, Ga shares corners with 4 In, 2 Ga (Ga–S–Ga 114°) and 3 Al. Through its 6 S, Al shares edges with 3 In and 2 Al, and corners with 6 Ga.", "The formation energy is relative to tetragonal In, α-Ga, fcc Al and orthorhombic S₈.", "No moments survive from a start with parallel spins.", "The band gap is direct, at Γ."]}, "run_times": {"relaxation_and_ground_state": ["The learned potential PET-MAD, first guess at the structure, which DFT may not use (20 atoms): 10 s on 4 vCPUs (AMD EPYC).", "r²SCAN single point (20 atoms, 30 k-points, spin-polarised): 27 s on 4 vCPUs (AMD EPYC).", "r²SCAN single point (20 atoms, 108 k-points): 11 s on 16 vCPUs (AMD EPYC).", "r²SCAN relaxation (20 atoms, 30 k-points, 6 steps): 10 s on 16 vCPUs (AMD EPYC).", "r²SCAN single point with band energies, 3 runs (20 atoms, 30 k-points): from 8 s (bands at 17 k-points) to 10 s (bands at 64 k-points) on 16 vCPUs (AMD EPYC), summing to 27 s.", "Together these used 15 vCPU-minutes."]}}